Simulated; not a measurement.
{"film": "amorphous InGaZnO₄", "defect": "one added H", "series": "Added H atoms in amorphous InGaZnO₄, from site to site", "method": "Plane-wave PAW DFT in our DFT code, at the one k-point (¼, ¼, ¼) and at the film's own fixed lattice. r²SCAN found the structures, with the middle of a smooth cutoff at 330 eV in the searches and then at 540 eV. HSE06, DD-PBE0 and HISS are single points at those structures, at 510 eV. DD-PBE0 has 1/ε∞ = 0.276 of exact exchange, by the film's calculated ε∞, and HISS is a double range-separated hybrid. An even number of electrons was relaxed without spin, and then tested for a lower magnetic state in r²SCAN, but in the hybrids only at saddles with a narrow gap. \"HSE06, relaxed\" is no single point, but has each structure converged again in HSE06. At each charge DFT relaxed starting structures about the site, and for a full shell that stayed there a learned potential proposed more. The lowest form at the site was taken, which needn't be the lowest in the cell. Where hops were searched, it then settled, step by step, into any lower minimum that it reaches with its electrons kept, either over less than 0.2 eV or, if that minimum is no hop away, by a way no higher than its lowest hop. Values are for the settled form unless they say otherwise. H was searched throughout one sphere, of radius 3.5 Å about an O, so its forms lie at different places. At +1 it's a hydroxyl. At −1 it was searched as H⁻ on metal, and separately as a hydroxyl beside two electrons that metals trap within 4.2 Å of the H, and a level takes the lower of those in each method unless it says otherwise. That second search mostly began by drawing two metals together as the O between them made way. It had no learned potential, hops or settling, so how fast its form arises is unknown, and charge 0 wasn't started from it. A hop moves an O or H by over 1.5 Å to another site, or changes what an H is bonded to. It keeps any trapped electrons at every minimum and saddle on its way, and in r²SCAN has a barrier back of at least 0.15 eV. Its barrier is r²SCAN's highest saddle over the start, with no zero-point energy or correction for images. Where it has several, those within 0.1 eV of that one were tested too, and some lower ones, as where its prefactor is large. Its rate adds the waiting time over any of them that lengthens the wait by a quarter or more in some method. An untested one may still be the slowest. A rate is along that one way, and counts no time in any minimum but the start. A hop's end may fall further. A single hop may be undone, so these aren't the activation energies of diffusion. Climbing-image nudged elastic bands (NEBs) ran towards the likeliest neighbouring minima. A saddle was sought at each hump, and any that converged was relaxed down both sides, until saddles, or NEBs with no hump, joined the two ends, or a few rounds had run. The lowest hops found are given, with each sort of end in turn. Rates are from harmonic transition-state theory with quantum modes and no thermal expansion, times Skodje and Truhlar's tunnelling factor for a parabolic barrier. A prefactor is one saddle's rate divided by exp(−barrier/kT), so it includes the zero-point energy, which the barrier leaves out. Every method's rate has r²SCAN's prefactor, in which any other mode within 15 cm⁻¹ of zero counts as 15. The modes are the whole cell's, at the lower cutoff. Structures and charges are r²SCAN's. In, Ga and Zn count as bonded to O within 2.65, 2.35 and 2.5 Å, and to H within 2.45, 2.2 and 2.25. A bond to O is broken or made if it passes that by 0.15 Å on both sides. Coordinates are in Å from the O, the vacant site, the H or the middle of two H.", "film's_making": "The film is modelled by 8 cubic, periodic and stoichiometric cells of 168 atoms, with no surface and no hydrogen of their own. A learned potential cooled each from a melt, at 10 K/ps from 1,900 to 700 K, at no pressure. r²SCAN relaxed the cells to zero pressure, though a cube keeps a shear stress of about 1 GPa, and aged them: it put a vacancy (neutral, and +2) or a proton at each O, or a hydride beside each metal atom, relaxed, undid that and relaxed again, and kept any form that was over 0.04 eV lower with no O–O or metal–metal bond. A wider search can still find lower ones. A sputtered or ALD film isn't made so, and its structure may differ.", "known_errors": "At 34 sites r²SCAN's search was repeated with twice the effort and another seed. Of their 50 lowest barriers, 37 stayed within 0.05 eV. The rest moved by a median of 24%, and three several-fold, mostly as the defect began in another form. At the full cutoff and with opposite finite differences, 12 hops' r²SCAN prefactors moved by 0.08 of a decade (root mean square; 20%), but the harmonic approximation itself wasn't tested. Converged again in cells eight times as large, in r²SCAN at the lower cutoff, 61 barriers moved by 0.10 eV (root mean square; 12% of their mean), and most where the defect rearranges the film widely. Nine more had saddles whose filled level lay over r²SCAN's conduction edge or within 0.3 eV of it, and at least four of those ionised. Even with their electrons kept at the defect, the nine fell by 25% on average (17% in HSE06 at those structures), and two by over 75%. At the same structures, 31 r²SCAN barriers differed in VASP by 0.05 eV (root mean square; 6%). Against the RPA at the same structures, 36 barriers of defects with H were on average 12% lower in r²SCAN, and 7 to 8% in HSE06 and DD-PBE0, while HISS's scattered by 12%. For 24 of bare vacancies, the root mean square difference was 5% in HSE06 and DD-PBE0, 10% in r²SCAN and 14% in HISS. ", "lab_check": "We found no measurement of single hops in a film, or of H⁻'s, so only H⁺'s long-range diffusion was tested. For H⁺ in crystalline In₂O₃, HSE06's diffusivity at 450 °C was 6 times the measured one, within our bar of 30 times, but its activation energy was 44% (0.21 eV) too high, which misses our bar of 25%. In amorphous InGaZnO₄, HSE06's diffusivity (a geometric mean of eight cells) was off from four measured ones by a factor of 12 (from the logarithms' root mean square), within the bar of 30, being about 12 times too low at 100 °C and 19 times too high at 400. Its activation energy was 54% (0.44 eV) over the slope through those four, which misses the bar of 25%, and the other methods' were 46 to 68% over. The search was widened after the first comparison, in which HSE06 had a factor of 14 and 61%. The four are from one study, by way of a later paper's figure, of films rich in H whose ratio we took to be 1:1:1, and don't lie on one line: deuterium's slope up to 200 °C is 0.89 eV, and H's from 300 °C is 1.29. In crystalline ZnO, where we set no bar as measured slopes disagree, HSE06's diffusivity at 300 °C was about 85 times two measured ones, which traps may lower. Models of films' anneals and transistors' drift that were built on like calculations have missed their tests against measurements.", "cell": {"atoms": "In24 Ga24 Zn24 O96", "side_Å": 12.93, "film's_density_g/cm³": 5.84}, "site": "cell 1, site 77, an O that was chosen at random, apart from its cell's others", "charges": [{"charge": "+1", "start": {"hydrogen_is": "a hydroxyl", "hydrogen": [{"nearest_O_Å": 0.979, "next_O_Å": 1.81, "between_those_O_Å": 2.63, "nearest_O's_metals": "Zn at 1.95 Å (4 O), In at 2.11 Å (6 O), In at 2.41 Å (6 O)", "Bader_charge_e": 0.6}]}, "search": "13 relaxations at neighbouring places, 32 NEBs and 36 saddles", "hops": [{"hop": "the proton moves to another O", "saddles_on_the_way": 1, "H_moves_Å": [1.68], "film's_change": {"furthest_move": "Zn by 0.92 Å", "move_over_0.5_Å": "2 Zn and 1 O", "bonds_broken": "2 Zn–O", "bonds_made": "2 Zn–O"}, "saddle": {"its_unstable_mode_moves_most": "H", "hydrogen": [{"nearest_O_Å": 1.012, "next_O_Å": 1.61, "between_those_O_Å": 2.53, "nearest_O's_metals": "In at 2.08 Å (5 O), Zn at 2.09 Å (5 O), In at 2.55 Å (6 O)", "Bader_charge_e": 0.62}], "atoms_within_3.5_Å_of_the_moving_H_xyz": "H 0.00 0.00 0.00; O 0.42 -0.79 0.47; O -1.18 1.09 -0.07; In -1.35 0.29 1.95; Zn 1.62 1.30 1.28; In -0.44 -2.38 -0.57; O -1.29 -1.09 -2.02; Zn -2.08 0.69 -1.70; O 1.58 2.33 -0.32; O -0.01 1.90 2.14; Zn 1.35 -1.69 2.11; In -0.44 2.99 -0.29; O -2.79 -1.17 1.37; O 2.68 -0.07 2.07; O -0.23 -1.10 3.26", "imaginary_wavenumber_cm⁻¹": 57}, "end": {"hydrogen_is": "a hydroxyl", "hydrogen": [{"nearest_O_Å": 0.972, "next_O_Å": 2.42, "between_those_O_Å": 3.21, "nearest_O's_metals": "Zn at 2.06 Å (4 O), In at 2.12 Å (5 O), In at 2.41 Å (6 O)", "Bader_charge_e": 0.6}]}, "end_over_the_start_eV": {"r²SCAN": 0.05, "HSE06": 0.14, "DD-PBE0": 0.16, "HISS": 0.23, "HSE06, relaxed": 0.15}, "barrier_eV": {"r²SCAN": 0.44, "HSE06": 0.47, "DD-PBE0": 0.49, "HISS": 0.55, "HSE06, relaxed": 0.49}, "barrier's_range_across_methods": {"eV": 0.11, "percent_of_their_mean": 22}, "zero-point_change_eV": -0.06, "rates": {"100 °C": {"prefactor_THz": 33.0, "log10_of_the_rate_per_second": {"r²SCAN": 7.6, "HSE06": 7.1, "DD-PBE0": 6.9, "HISS": 6.1, "HSE06, relaxed": 7.0}, "range_in_decades": 1.5, "H's_rate_over_D's": 1.4}, "250 °C": {"prefactor_THz": 23.0, "log10_of_the_rate_per_second": {"r²SCAN": 9.1, "HSE06": 8.8, "DD-PBE0": 8.6, "HISS": 8.1, "HSE06, relaxed": 8.7}, "range_in_decades": 1.0, "H's_rate_over_D's": 1.3}, "400 °C": {"prefactor_THz": 18.0, "log10_of_the_rate_per_second": {"r²SCAN": 10.0, "HSE06": 9.7, "DD-PBE0": 9.6, "HISS": 9.2, "HSE06, relaxed": 9.6}, "range_in_decades": 0.8, "H's_rate_over_D's": 1.2}}}, {"hop": "the proton moves to another O", "saddles_on_the_way": 2, "H_moves_Å": [3.02], "film's_change": {"furthest_move": "O by 0.81 Å", "move_over_0.5_Å": "1 O and 1 Zn", "bonds_broken": "1 Zn–O", "bonds_made": "1 Zn–O"}, "saddle": {"its_unstable_mode_moves_most": "H", "hydrogen": [{"nearest_O_Å": 1.224, "next_O_Å": 1.23, "between_those_O_Å": 2.4, "nearest_O's_metals": "Zn at 1.87 Å (4 O), Ga at 1.97 Å (5 O), In at 2.39 Å (6 O)", "Bader_charge_e": 0.6}], "atoms_within_3.5_Å_of_the_moving_H_xyz": "H 0.00 0.00 0.00; O -0.14 -1.04 0.63; O 0.52 1.08 -0.27; In 1.59 0.37 1.47; Zn 0.52 0.89 -2.30; Zn -0.91 2.51 -0.24; Zn -0.87 -2.56 -0.17; Ga -1.10 -0.98 2.35; O -0.10 0.51 2.80; O -1.29 1.67 -2.03; O 1.26 -0.87 -2.50; O 3.00 -0.69 0.07; O -2.76 -0.45 1.63; Zn -2.51 0.23 -2.08; In 2.22 -2.15 -1.14", "imaginary_wavenumber_cm⁻¹": 974}, "end": {"hydrogen_is": "a hydroxyl", "hydrogen": [{"nearest_O_Å": 0.97, "next_O_Å": 2.25, "between_those_O_Å": 2.86, "nearest_O's_metals": "Zn at 1.91 Å (4 O), Ga at 2.10 Å (5 O), In at 2.37 Å (6 O)", "Bader_charge_e": 0.58}]}, "end_over_the_start_eV": {"r²SCAN": 0.14, "HSE06": 0.22, "DD-PBE0": 0.23, "HISS": 0.31, "HSE06, relaxed": 0.23}, "barrier_eV": {"r²SCAN": 0.56, "HSE06": 0.62, "DD-PBE0": 0.65, "HISS": 0.74, "HSE06, relaxed": 0.63}, "barrier's_range_across_methods": {"eV": 0.18, "percent_of_their_mean": 28}, "zero-point_change_eV": -0.14, "other_saddles_that_slow_it": [{"over_r²SCAN's_highest_eV": {"r²SCAN": -0.05, "HSE06": -0.07, "DD-PBE0": -0.1, "HISS": -0.19}, "imaginary_wavenumber_cm⁻¹": 95, "zero-point_change_eV": -0.04, "prefactor_THz": {"100 °C": 31.0, "250 °C": 29.0, "400 °C": 27.0}}], "rates": {"100 °C": {"prefactor_THz": 390.0, "log10_of_the_rate_per_second": {"r²SCAN": 6.5, "HSE06": 5.9, "DD-PBE0": 5.7, "HISS": 4.6, "HSE06, relaxed": 5.7}, "range_in_decades": 1.9, "H's_rate_over_D's": 1.7}, "250 °C": {"prefactor_THz": 130.0, "log10_of_the_rate_per_second": {"r²SCAN": 8.3, "HSE06": 7.9, "DD-PBE0": 7.7, "HISS": 7.0, "HSE06, relaxed": 7.8}, "range_in_decades": 1.4, "H's_rate_over_D's": 1.6}, "400 °C": {"prefactor_THz": 77.0, "log10_of_the_rate_per_second": {"r²SCAN": 9.4, "HSE06": 9.0, "DD-PBE0": 8.9, "HISS": 8.3, "HSE06, relaxed": 8.9}, "range_in_decades": 1.1, "H's_rate_over_D's": 1.6}}, "notes": ["Its rates, and H's over D's (in r²SCAN), count the other saddle given too, while the barrier and the prefactor beside them are those of r²SCAN's highest alone. A height over it is from single points at both saddles, as the search left them, with spin tested only at a narrow gap. Relaxed HSE06 takes HSE06's."]}, {"hop": "the proton moves to another O", "saddles_on_the_way": 1, "at_the_highest": "H turns on its O", "H_moves_Å": [3.45], "film's_change": {"furthest_move": "Zn by 1.09 Å", "move_over_0.5_Å": "4 Zn and 1 O", "bonds_broken": "4 Zn–O", "bonds_made": "3 Zn–O"}, "saddle": {"its_unstable_mode_moves_most": "H", "hydrogen": [{"nearest_O_Å": 0.979, "next_O_Å": 1.7, "between_those_O_Å": 2.6, "nearest_O's_metals": "Zn at 1.95 Å (4 O), In at 2.11 Å (5 O)", "Bader_charge_e": 0.58}], "atoms_within_3.5_Å_of_the_moving_H_xyz": "H 0.00 0.00 0.00; O -0.74 0.16 -0.63; O 0.79 0.27 1.47; In -0.47 -1.38 1.63; In 0.36 1.87 -1.17; Zn 2.23 -0.57 0.30; O 1.06 -2.18 0.18; O 2.18 0.84 -1.05; Zn -1.36 -0.64 -2.29; O -1.55 2.74 -0.49; Zn -2.97 1.46 -0.36; O -2.02 -2.58 0.86; O -0.61 -2.38 -2.47", "imaginary_wavenumber_cm⁻¹": 398}, "end": {"hydrogen_is": "a hydroxyl", "hydrogen": [{"nearest_O_Å": 0.994, "next_O_Å": 1.9, "between_those_O_Å": 2.85, "nearest_O's_metals": "Ga at 1.88 Å (4 O), Zn at 2.21 Å (4 O), Zn at 2.32 Å (5 O)", "Bader_charge_e": 0.6}]}, "end_over_the_start_eV": {"r²SCAN": 0.44, "HSE06": 0.5, "DD-PBE0": 0.52, "HISS": 0.59, "HSE06, relaxed": 0.53}, "barrier_eV": {"r²SCAN": 0.77, "HSE06": 0.65, "DD-PBE0": 0.63, "HISS": 0.54, "HSE06, relaxed": 0.66}, "barrier's_range_across_methods": {"eV": 0.23, "percent_of_their_mean": 36}, "zero-point_change_eV": 0.0, "rates": {"100 °C": {"prefactor_THz": 8.4, "log10_of_the_rate_per_second": {"r²SCAN": 2.5, "HSE06": 4.1, "DD-PBE0": 4.4, "HISS": 5.7, "HSE06, relaxed": 4.0}, "range_in_decades": 3.2, "H's_rate_over_D's": 1.6}, "250 °C": {"prefactor_THz": 8.9, "log10_of_the_rate_per_second": {"r²SCAN": 5.5, "HSE06": 6.7, "DD-PBE0": 6.9, "HISS": 7.8, "HSE06, relaxed": 6.6}, "range_in_decades": 2.3, "H's_rate_over_D's": 1.5}, "400 °C": {"prefactor_THz": 9.2, "log10_of_the_rate_per_second": {"r²SCAN": 7.2, "HSE06": 8.1, "DD-PBE0": 8.2, "HISS": 9.0, "HSE06, relaxed": 8.0}, "range_in_decades": 1.7, "H's_rate_over_D's": 1.4}}, "notes": ["In HISS there is little or no barrier back, so the end wouldn't last."]}]}, {"charge": "−1", "start": {"hydrogen_is": "H on metal", "hydrogen": [{"nearest_O_Å": 2.559, "its_metals": "Ga at 1.59 Å (3 O), Ga at 2.07 Å (4 O)", "Bader_charge_e": -0.43}]}, "search": "41 relaxations at neighbouring places, 21 NEBs and 25 saddles", "ionising": "It can give electrons to the conduction band, as it becomes a hydroxyl. In r²SCAN the lowest such way found has its top 1.28 eV over the start. That is only an upper bound, and has no rate, since the band lies well over its true edge at this k-point.", "hops": [{"hop": "H moves among the metals", "saddles_on_the_way": 1, "H_moves_Å": [1.97], "film's_change": {"furthest_move": "Ga by 1.47 Å", "move_over_0.5_Å": "1 Ga, 1 Zn and 2 O", "bonds_broken": "1 Ga–O and 1 Zn–O", "bonds_made": "1 Ga–O and 1 Zn–O"}, "saddle": {"its_unstable_mode_moves_most": "H", "hydrogen": [{"nearest_O_Å": 2.417, "its_metals": "In at 1.93 Å (5 O), Ga at 2.12 Å (4 O)", "Bader_charge_e": -0.47}], "atoms_within_3.5_Å_of_the_moving_H_xyz": "H 0.00 0.00 0.00; In -0.95 1.20 1.18; Ga 2.07 0.32 0.30; O 1.28 1.02 1.78; O 0.22 0.56 -2.61; O -1.32 2.39 -0.67; Ga -1.43 1.28 -2.14; Zn 0.90 -0.70 2.71; Zn -2.86 -0.84 -0.03; O 2.62 0.13 -1.48; O -2.46 -0.18 1.79; O 2.59 -1.36 0.90; O -2.49 -0.16 -1.81; Ga 1.07 -1.07 -2.78; O -0.27 -2.31 2.33; O -2.06 -2.57 -0.25; Zn 1.79 1.73 -2.35", "imaginary_wavenumber_cm⁻¹": 135}, "end": {"hydrogen_is": "H on metal", "hydrogen": [{"nearest_O_Å": 2.561, "its_metals": "In at 1.82 Å (6 O), Zn at 1.86 Å (4 O)", "Bader_charge_e": -0.42}]}, "end_over_the_start_eV": {"r²SCAN": 0.46, "HSE06": 0.36, "DD-PBE0": 0.33, "HISS": 0.2, "HSE06, relaxed": 0.37}, "barrier_eV": {"r²SCAN": 0.71, "HSE06": 0.73, "DD-PBE0": 0.73, "HISS": 0.8, "HSE06, relaxed": 0.73}, "barrier's_range_across_methods": {"eV": 0.09, "percent_of_their_mean": 12}, "zero-point_change_eV": -0.05, "rates": {"100 °C": {"prefactor_THz": 15.0, "log10_of_the_rate_per_second": {"r²SCAN": 3.6, "HSE06": 3.4, "DD-PBE0": 3.2, "HISS": 2.4, "HSE06, relaxed": 3.3}, "range_in_decades": 1.2, "H's_rate_over_D's": 1.5}, "250 °C": {"prefactor_THz": 10.0, "log10_of_the_rate_per_second": {"r²SCAN": 6.2, "HSE06": 6.0, "DD-PBE0": 5.9, "HISS": 5.3, "HSE06, relaxed": 5.9}, "range_in_decades": 0.8, "H's_rate_over_D's": 1.3}, "400 °C": {"prefactor_THz": 8.7, "log10_of_the_rate_per_second": {"r²SCAN": 7.6, "HSE06": 7.5, "DD-PBE0": 7.4, "HISS": 7.0, "HSE06, relaxed": 7.4}, "range_in_decades": 0.7, "H's_rate_over_D's": 1.2}}}, {"hop": "from H on metal to a hydroxyl", "saddles_on_the_way": 3, "H_moves_Å": [1.67], "film's_change": {"furthest_move": "Zn by 1.76 Å", "move_over_0.5_Å": "3 Zn, 2 In, 2 Ga and 9 O", "bonds_broken": "3 In–O, 1 Ga–O and 3 Zn–O", "bonds_made": "1 Ga–O and 5 Zn–O"}, "saddle": {"its_unstable_mode_moves_most": "H", "hydrogen": [{"nearest_O_Å": 1.396, "next_O_Å": 2.62, "between_those_O_Å": 2.71, "nearest_O's_metals": "Ga at 1.84 Å (4 O), Zn at 2.05 Å (4 O), In at 2.16 Å (6 O)", "its_metals": "In at 1.89 Å (3 O)", "Bader_charge_e": 0.07}], "atoms_within_3.5_Å_of_the_moving_H_xyz": "H 0.00 0.00 0.00; O 0.35 1.12 0.75; In -0.63 -1.79 0.05; Ga 2.10 1.20 0.20; Zn 0.48 0.04 2.49; O 2.48 -0.55 0.65; O 0.15 1.30 -2.36; O -0.65 -1.55 2.16; In -1.45 2.18 1.28; Ga 0.68 -0.31 -3.02; O -2.66 -1.70 -0.28; O -2.84 0.63 1.58; Zn -3.30 0.08 -0.28; O 1.58 -1.86 -2.26; O -2.68 0.63 -2.02; O 2.82 1.21 -1.51; Ga -1.57 2.05 -2.25", "imaginary_wavenumber_cm⁻¹": 1151}, "end": {"hydrogen_is": "a hydroxyl", "hydrogen": [{"nearest_O_Å": 0.998, "next_O_Å": 1.75, "between_those_O_Å": 2.7, "nearest_O's_metals": "Ga at 1.90 Å (4 O), In at 2.24 Å (6 O), Zn at 2.26 Å (5 O)", "Bader_charge_e": 0.61}], "trapped_electrons": {"of_the_highest_filled_level": "In with 3 O has 30% (and gains 0.91 e)"}}, "end_over_the_start_eV": {"r²SCAN": 0.21, "HSE06": -0.02, "DD-PBE0": 0.0, "HISS": 0.07, "HSE06, relaxed": -0.03}, "barrier_eV": {"r²SCAN": 1.26, "HSE06": 1.04, "DD-PBE0": 1.03, "HISS": 0.9, "HSE06, relaxed": 1.05}, "barrier's_range_across_methods": {"eV": 0.36, "percent_of_their_mean": 34}, "zero-point_change_eV": 0.03, "rates": {"100 °C": {"prefactor_THz": 73.0, "log10_of_the_rate_per_second": {"HSE06": -0.2, "DD-PBE0": 0.0, "HISS": 1.8, "HSE06, relaxed": -0.3}, "range_in_decades": 2.1, "H's_rate_over_D's": 3.6}, "250 °C": {"prefactor_THz": 49.0, "log10_of_the_rate_per_second": {"HSE06": 3.7, "DD-PBE0": 3.8, "HISS": 5.1, "HSE06, relaxed": 3.6}, "range_in_decades": 1.5, "H's_rate_over_D's": 2.2}, "400 °C": {"prefactor_THz": 43.0, "log10_of_the_rate_per_second": {"HSE06": 5.8, "DD-PBE0": 5.9, "HISS": 6.9, "HSE06, relaxed": 5.8}, "range_in_decades": 1.1, "H's_rate_over_D's": 1.8}}, "notes": ["At the saddle, in r²SCAN, the highest filled level lies over the conduction edge or within 0.3 eV of it, so in a larger cell the band may take its electrons.", "At the end, in r²SCAN and HSE06, the highest filled level lies over the conduction edge or within 0.3 eV of it, so in a larger cell the band may take its electrons."]}]}], "note_on_the_runs": "A run of rough relaxations has up to four, with the time of all and the steps of the longest.", "run_times": ["rough r²SCAN relaxations of a search, in our DFT code, 16 runs (169 atoms): 67 to 573 s each on 8 vCPUs (AMD EPYC).", "rough r²SCAN bands, with their saddles and descents, in our DFT code, 53 runs (169 atoms): 129 to 2,203 s each on 8 vCPUs (AMD EPYC, Intel Xeon).", "r²SCAN saddle search and single point, in our DFT code, 6 runs (169 atoms): 255 to 484 s each on 8 vCPUs (AMD EPYC).", "single points in HSE06, DD-PBE0, HISS, with the search for lower states, in our DFT code, 8 runs (169 atoms): 38 to 57 s each on one H200.", "HSE06 saddle search and single point, in our DFT code, 4 runs (169 atoms): 28 to 39 s each on one H200.", "r²SCAN relaxation and single point, in our DFT code, 5 runs (169 atoms): 200 to 307 s each on 8 vCPUs (AMD EPYC).", "HSE06 relaxation and single point, in our DFT code, 5 runs (169 atoms): 20 to 44 s each on one H200.", "the whole cell's rough r²SCAN force constants, by finite differences, in our DFT code, 7 runs (169 atoms): 171 to 441 s each on one H200.", "single points in HSE06, DD-PBE0, HISS, with the search for lower states, in our DFT code, 2 runs (169 atoms): 48 to 111 s each on one H100.", "HSE06 saddle search and single point, in our DFT code (169 atoms): 32 s on one H100.", "the whole cell's rough r²SCAN force constants, by finite differences, in our DFT code, 2 runs (169 atoms): 175 to 226 s each on one H100.", "single points in r²SCAN, HSE06, DD-PBE0, HISS, with the search for lower states, in our DFT code, 5 runs (169 atoms): 52 to 121 s each on one H100."]}